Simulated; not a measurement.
{"material": "amorphous SiO₂/largely crystalline HfO₂ with an oxide layer of Y, at 3.6×10¹⁴ cations/cm²", "family": "thinner and thicker dipole layers between amorphous silica and largely crystalline hafnia", "design": {"dopant": "Y", "codopant": null, "share": 50, "cations": 4}, "added_cations_1e14_per_cm2": {"Y": 3.63}, "method": "Learned potentials made this structure. NEP89 quenched the two films, and PET-MAD relaxed them, and then, with every mass set to 25 u, melted the middle of the stack at 5000 K, held it at 3200 K for 4.5 ps, cooled it to 1400 K in 9 ps and then to 100 K, and relaxed it. r²SCAN at 500 eV (PAW, Γ point, dipole correction) then relaxed it for up to 12 steps, towards 0.12 eV/Å. Atoms tagged 0 stayed where the potentials put them, and those tagged 2 moved as one body. The undoped stacks' and crystalline oxides' values were calculated beforehand in the DFT code, with the same PAW files. A threshold shift is the vacuum step of a blank, which is the same stack with a layer of HfO₂, less this stack's. The blank's layer has as many cations as this one. What HSE06 adds to the blank is taken from a blank with eight. No cell was tested for whether bonds still join the silica to the hafnia.", "check_against_measurements": "At this dose the method failed its check. With La, Al and Y, mean shifts from the blank were 0.165 V off, where predicting no shift gives 0.166, though the three came out in the measured order. From the stack with no layer, which wasn't the check's zero, they were 0.05 V off. The measured values were interpolated or scaled from other doses, and the other elements and quantities are unchecked at this one. Measured with Y alone, in other stacks: −0.14 V for 0.1 nm of its oxide, and −0.22 V for 0.7 nm (Zheng et al., IEEE Transactions on Electron Devices, 2022).", "limits": "There is no silicon channel, gate metal or fixed charge, and the layer was put at the interface by hand. The potentials have no explicit long-range electrostatics. PET-MAD's energies favour large dipoles more than r²SCAN's do, so it probably exaggerates differences between layers. The slab's free faces can set its gap. The melt's height is fixed by an assumed volume for each oxide, which the added thickness mostly repeats.", "note": "This is one small glass. Its step scatters from glass to glass by 0.6 to 1.2 V, depending on the layer, so only the mean of many is a prediction. A state's shares are as the DFT code divides it among the atoms, and another division would give other shares.", "zero_of_the_shifts": "The blank only adds HfO₂ to HfO₂, which should shift nothing, yet its vacuum step lies 0.21 ± 0.05 V from that of the stack with no layer, for an unknown cause. So the zero of these shifts is unsure by about that much, and those from the blank were mostly more negative than the measured ones. This layer's mean shift is negative from the blank and positive from the stack with no layer, so the calculation doesn't show which way it moves a threshold.", "threshold_shift_of_all_cells_V": {"mean": -0.165, "standard_error": 0.071, "cells": 128, "mean_from_the_stack_with_no_layer": 0.048}, "r2SCAN": {"vacuum_step_hafnia_less_silica_eV": -1.438, "slab_gap_eV": 4.173, "highest_filled_state_shares": {"Si": 0.01, "O": 0.93, "Hf": 0.04, "Y": 0.01}, "lowest_empty_state_shares": {"Si": 0.0, "O": 0.39, "Hf": 0.6, "Y": 0.0}, "threshold_shift_V": 0.427, "largest_force_left_eV_per_angstrom": 0.078, "dopants": {"Y": {"effective_coordination_number": 5.5, "oxygen_bond_angstrom": 2.286, "share_of_its_oxygens_on_Si": 0.39, "share_of_its_oxygens_on_Hf": 0.67}}, "Si_O_Si_bridges": 45, "oxygens_on_one_Si": 6, "O_O_bonds": 0}, "structure_from_the_learned_potentials": {"cell_angstrom": [10.5, 10.5, 27.0], "elements": "Si O Si Si Si O O O O Si O O Si O O O O O Si O O Si O O Si Si O Si O Si O O O O Si O O Si O Si O O O Si Si O Si Si Si O Si O O O Si O O O O O O O O Si O O O O O Si O O Hf O Hf O O O O O O Hf O O O Hf Hf O Hf O O Hf Hf Hf O O Hf O Hf O O Hf Hf Hf O Hf O O O Hf O O Hf Hf Hf O O O O O O Hf O O Hf O O O O O O O O O O Hf O O Hf Hf O O O O Y O O O Y Y O O Y O", "tags": "0000100111000100000111001101100111011011100001101100001110011011110010002212121222122121222221112111211221222211221221211221112222211111121111111111111111", "positions_angstrom": [[8.664, 9.329, 6.04], [10.185, 8.838, 5.979], [7.684, 6.596, 5.893], [7.259, 2.282, 8.319], [7.866, 8.861, 11.367], [2.057, 10.131, 5.961], [5.978, 1.662, 7.525], [2.517, 5.234, 11.481], [2.495, 9.549, 14.641], [2.767, 2.352, 8.896], [9.453, 3.037, 5.046], [3.985, 9.291, 7.436], [4.941, 5.082, 6.066], [10.269, 1.1, 10.893], [10.035, 4.465, 7.295], [1.264, 8.725, 8.025], [8.048, 9.364, 7.56], [1.68, 3.224, 8.092], [7.469, 8.053, 8.36], [4.193, 9.859, 12.638], [3.21, 7.65, 9.25], [3.057, 0.103, 13.542], [6.226, 5.941, 5.55], [8.746, 0.332, 5.43], [5.196, 4.379, 9.034], [4.098, 5.584, 11.723], [8.416, 2.32, 7.204], [8.648, 1.368, 11.009], [4.111, 3.188, 9.144], [5.539, 1.998, 5.98], [4.389, 0.881, 5.709], [10.456, 5.37, 12.537], [0.764, 7.114, 10.365], [7.891, 1.503, 9.576], [3.386, 0.126, 6.75], [2.306, 1.749, 10.314], [0.535, 4.66, 9.819], [2.026, 5.938, 5.914], [8.099, 10.43, 11.573], [4.9, 8.68, 11.736], [6.686, 3.716, 8.89], [6.88, 1.986, 5.057], [7.811, 8.13, 5.292], [4.512, 8.522, 8.738], [0.859, 4.606, 8.209], [8.417, 2.548, 12.033], [1.191, 1.637, 11.453], [1.22, 8.806, 6.403], [0.966, 4.713, 11.433], [4.989, 5.296, 10.352], [9.922, 4.499, 5.666], [8.8, 5.603, 5.271], [1.813, 5.718, 7.515], [5.887, 7.891, 8.219], [0.399, 8.222, 11.563], [0.961, 3.144, 12.016], [4.215, 7.225, 11.957], [4.932, 5.23, 7.67], [3.539, 5.602, 5.448], [1.286, 9.317, 10.637], [1.722, 0.597, 12.641], [0.9, 5.006, 5.15], [4.88, 9.232, 10.182], [1.686, 8.178, 9.474], [7.84, 8.267, 9.873], [6.489, 8.491, 12.133], [4.967, 3.49, 5.756], [1.839, 7.519, 5.661], [9.233, 8.095, 11.849], [8.409, 1.913, 5.633], [7.998, 6.759, 7.508], [3.024, 1.074, 7.994], [6.428, 5.354, 20.428], [7.54, 3.604, 20.137], [4.985, 0.104, 17.85], [10.261, 0.101, 19.94], [0.948, 5.439, 18.304], [7.87, 1.855, 21.951], [6.149, 8.812, 18.326], [5.061, 1.851, 21.903], [10.26, 3.597, 19.936], [3.764, 0.101, 21.526], [0.855, 3.864, 16.302], [2.292, 0.1, 20.134], [7.541, 0.106, 20.138], [2.184, 8.674, 16.46], [1.176, 1.851, 20.417], [6.174, 5.4, 18.227], [1.178, 8.851, 20.419], [2.619, 8.852, 21.949], [2.619, 1.854, 21.943], [9.016, 3.601, 21.524], [1.178, 5.35, 20.418], [9.992, 3.586, 17.84], [8.899, 1.835, 18.124], [8.869, 0.311, 16.121], [6.429, 8.855, 20.426], [6.317, 7.181, 16.265], [10.067, 7.095, 17.822], [8.656, 3.523, 16.277], [5.012, 0.104, 19.944], [4.959, 7.105, 17.768], [2.251, 5.384, 16.709], [9.015, 0.103, 21.526], [7.872, 5.352, 21.954], [1.89, 2.098, 16.074], [10.313, 1.852, 21.896], [5.062, 5.352, 21.902], [2.29, 7.101, 20.136], [6.425, 1.854, 20.427], [0.891, 7.032, 16.152], [3.689, 1.662, 17.392], [3.764, 7.1, 21.528], [3.762, 3.601, 21.527], [10.084, 0.179, 17.826], [10.259, 7.1, 19.936], [5.062, 8.851, 21.899], [0.75, 8.29, 13.122], [2.619, 5.351, 21.948], [0.357, 1.916, 14.677], [6.151, 1.905, 18.241], [9.018, 7.101, 21.527], [7.872, 8.857, 21.953], [1.035, 0.004, 16.362], [4.708, 3.53, 17.775], [8.685, 8.877, 14.503], [5.011, 7.102, 19.943], [10.314, 5.349, 21.893], [5.011, 3.601, 19.944], [2.291, 3.603, 20.131], [10.314, 8.846, 21.895], [8.111, 5.264, 14.438], [8.944, 8.909, 17.858], [6.278, 0.011, 16.31], [0.961, 1.935, 18.088], [7.68, 8.864, 16.254], [8.904, 5.346, 18.027], [7.54, 7.105, 20.143], [7.467, 1.815, 16.478], [7.532, 5.375, 16.45], [0.976, 8.735, 18.24], [8.809, 7.011, 16.21], [3.694, 9.085, 17.664], [3.65, 5.251, 18.119], [9.555, 6.893, 14.003], [3.343, 3.747, 15.971], [3.447, 7.004, 16.295], [6.004, 3.737, 16.268], [10.451, 10.298, 14.355], [5.079, 3.129, 14.315], [4.646, 4.691, 12.946], [7.144, 2.221, 14.532], [9.107, 3.359, 13.877], [3.485, 1.461, 14.366]]}, "structure_after_r2SCAN": {"cell_angstrom": [10.5, 10.5, 27.0], "elements": "Si O Si Si Si O O O O Si O O Si O O O O O Si O O Si O O Si Si O Si O Si O O O O Si O O Si O Si O O O Si Si O Si Si Si O Si O O O Si O O O O O O O O Si O O O O O Si O O Hf O Hf O O O O O O Hf O O O Hf Hf O Hf O O Hf Hf Hf O O Hf O Hf O O Hf Hf Hf O Hf O O O Hf O O Hf Hf Hf O O O O O O Hf O O Hf O O O O O O O O O O Hf O O Hf Hf O O O O Y O O O Y Y O O Y O", "tags": "0000100111000100000111001101100111011011100001101100001110011011110010002212121222122121222221112111211221222211221221211221112222211111121111111111111111", "positions_angstrom": [[8.664, 9.329, 6.04], [10.185, 8.838, 5.979], [7.684, 6.596, 5.893], [7.259, 2.282, 8.319], [7.962, 8.927, 11.338], [2.057, 10.131, 5.961], [5.978, 1.662, 7.525], [2.615, 5.306, 11.411], [2.781, 9.642, 14.446], [2.813, 2.383, 8.862], [9.453, 3.037, 5.046], [3.985, 9.291, 7.436], [4.941, 5.082, 6.066], [10.349, 1.16, 10.818], [10.035, 4.465, 7.295], [1.264, 8.725, 8.025], [8.048, 9.364, 7.56], [1.68, 3.224, 8.092], [7.469, 8.053, 8.36], [4.364, 10.06, 12.466], [3.243, 7.63, 9.243], [3.208, 0.246, 13.37], [6.226, 5.941, 5.55], [8.746, 0.332, 5.43], [5.238, 4.405, 9.021], [4.184, 5.712, 11.642], [8.416, 2.32, 7.204], [8.721, 1.423, 10.939], [4.149, 3.221, 9.128], [5.539, 1.998, 5.98], [4.389, 0.881, 5.709], [10.59, 5.448, 12.507], [0.843, 7.146, 10.371], [7.901, 1.462, 9.538], [3.386, 0.126, 6.75], [2.406, 1.811, 10.301], [0.557, 4.716, 9.804], [2.026, 5.938, 5.914], [8.221, 10.494, 11.565], [4.999, 8.784, 11.665], [6.717, 3.72, 8.893], [6.88, 1.986, 5.057], [7.811, 8.13, 5.292], [4.512, 8.522, 8.738], [0.859, 4.606, 8.209], [8.522, 2.685, 11.855], [1.255, 1.721, 11.387], [1.22, 8.806, 6.403], [1.064, 4.801, 11.379], [5.065, 5.393, 10.286], [9.922, 4.499, 5.666], [8.8, 5.603, 5.271], [1.813, 5.718, 7.515], [5.887, 7.891, 8.219], [0.497, 8.314, 11.507], [1.026, 3.226, 11.951], [4.271, 7.351, 11.896], [4.932, 5.23, 7.67], [3.539, 5.602, 5.448], [1.37, 9.378, 10.56], [1.809, 0.671, 12.544], [0.9, 5.006, 5.15], [4.923, 9.3, 10.112], [1.738, 8.192, 9.45], [7.878, 8.296, 9.86], [6.571, 8.576, 12.085], [4.967, 3.49, 5.756], [1.839, 7.519, 5.661], [9.349, 8.174, 11.773], [8.409, 1.913, 5.633], [7.998, 6.759, 7.508], [3.024, 1.074, 7.994], [6.732, 5.536, 20.139], [7.844, 3.786, 19.848], [5.212, 0.277, 17.573], [10.565, 0.284, 19.651], [1.226, 5.617, 18.023], [8.174, 2.037, 21.662], [6.448, 8.991, 18.018], [5.366, 2.034, 21.614], [10.564, 3.779, 19.647], [4.068, 0.284, 21.237], [1.059, 4.068, 15.995], [2.596, 0.283, 19.845], [7.845, 0.289, 19.849], [2.412, 8.821, 16.22], [1.48, 2.034, 20.128], [6.436, 5.589, 17.969], [1.482, 9.034, 20.13], [2.924, 9.035, 21.66], [2.923, 2.036, 21.654], [9.32, 3.784, 21.235], [1.482, 5.532, 20.129], [10.241, 3.76, 17.562], [9.161, 2.013, 17.874], [9.064, 0.46, 15.9], [6.733, 9.038, 20.137], [6.493, 7.34, 15.984], [10.307, 7.262, 17.573], [8.869, 3.692, 16.03], [5.316, 0.287, 19.654], [5.178, 7.278, 17.482], [2.49, 5.544, 16.419], [9.319, 0.286, 21.237], [8.176, 5.535, 21.665], [2.076, 2.274, 15.795], [10.618, 2.035, 21.607], [5.366, 5.535, 21.613], [2.594, 7.284, 19.847], [6.73, 2.037, 20.138], [1.073, 7.205, 15.876], [3.936, 1.818, 17.126], [4.068, 7.283, 21.239], [4.066, 3.784, 21.238], [10.325, 0.349, 17.565], [10.563, 7.283, 19.647], [5.366, 9.034, 21.61], [0.882, 8.428, 13.048], [2.923, 5.534, 21.659], [0.484, 2.075, 14.488], [6.406, 2.071, 17.966], [9.322, 7.284, 21.238], [8.176, 9.04, 21.664], [1.244, 0.152, 16.079], [4.93, 3.682, 17.518], [8.816, 9.019, 14.32], [5.315, 7.284, 19.654], [10.618, 5.532, 21.604], [5.315, 3.784, 19.655], [2.595, 3.786, 19.842], [10.618, 9.029, 21.606], [8.272, 5.44, 14.24], [9.209, 9.088, 17.629], [6.473, 0.194, 16.027], [1.226, 2.12, 17.791], [7.839, 9.027, 16.09], [9.17, 5.497, 17.791], [7.844, 7.288, 19.854], [7.703, 1.976, 16.229], [7.738, 5.519, 16.239], [1.241, 8.911, 17.977], [8.967, 7.185, 16.048], [3.961, 9.226, 17.4], [3.911, 5.426, 17.825], [9.747, 7.04, 13.94], [3.557, 3.884, 15.727], [3.654, 7.167, 16.026], [6.211, 3.913, 16.025], [10.534, 10.461, 14.163], [5.281, 3.244, 14.106], [4.777, 4.844, 12.848], [7.343, 2.378, 14.307], [9.31, 3.57, 13.642], [3.608, 1.628, 14.151]]}, "run_times": ["melt and quench of 2 cells with the learned potential PET-MAD, 64 runs (154 atoms): 2,004 to 4,438 s each on 4 vCPUs (AMD EPYC, Intel Xeon).", "r²SCAN relaxation, 128 runs (154 atoms): 98 to 738 s each on 16 vCPUs (AMD EPYC, Intel Xeon).", "HSE06 single point, 4 runs (154 atoms): 364 to 607 s each on 16 vCPUs (AMD EPYC)."]}